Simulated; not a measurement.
{"fragment": "Al(CH3)3", "formula": "AlC3H9", "covered_by": "Al*, 16 in the cell, or 14.9 a nm²", "face": "RuAl(100)", "about": "Part of a network of reactions for the thermal atomic layer deposition of RuAl on itself. The slab was cut from the crystal at rev-vdW-DF2's lattice (a = 2.993 Å), and is 8.8 Å thick, with its lowest 57% of atoms held and Al outermost. In rev-vdW-DF2 it had the lowest surface energy of 8 endings of 5 low-index faces that aren't polar, each in its smallest cell, at chemical potentials midway between those of the film's equilibria with its two neighbouring solids. In rev-vdW-DF2's tests of this slab with Cl, CO and an adatom, a finer k-mesh than the energies' moved an energy of adsorption by up to 0.02 eV (0.9%), a wider cell (where the site was the same) by 0.02 eV (0.9%), and more held layers by 0.02 eV (1.2%), where the percentages are of those energies' mean size.", "method": "Plane-wave PAW DFT in our DFT code. rev-vdW-DF2 made the structures and vibrations, from starts that learned potentials proposed, and r²SCAN+rVV10, optB88-vdW and RPBE are single points on those structures. optB88-vdW is close kin to rev-vdW-DF2, so their agreement shows little. RPBE has no dispersion, so it binds large fragments too weakly, to the slab and to each other. A star marks what is adsorbed. Energies are electronic, with no zero-point energy unless they say so. PET-MAD ran with D3 dispersion. The slab is Al48Ru36, with its lowest 48 atoms held, in a cell of 1.07 nm² by 30 Å, with a dipole correction. Its k-mesh is 2×2 shifted for structures and 3×3 for energies, which are extrapolated from a Gaussian smearing of 0.2 eV. Each energy had a search for lower electronic states. rev-vdW-DF2's also tested for a magnet, and the other methods have spin only where it found one. In a bond or a structure the slab's atoms are marked (s) and the layer's (l), and z is from the slab's highest atom under the layer alone. Atoms count as bonded within 1.22 times the sum of their covalent radii plus 0.1 Å, and hollows of different stacking aren't told apart. Wavenumbers are with the slab held still, so by the reduced mass the stretch of a bond to one of its atoms is too low, by up to about half where that atom is much the lighter. The layer is held still too, so the stretch of a heavy atom's bond to one of its light atoms can be several times too low. The layer serves as the surface. Its atoms stay near their places in the lowest arrangement found in which all touch the slab, and none of the slab's moves by over about 1.8 Å. Each energy is taken against that layer alone. Whatever the equation names is added to the whole layer. Whether such a layer would form, or last at a process's temperature, isn't tested here.", "the_layer_alone_in_rev-vdW-DF2": {"copies_by_their_bonds": {"Al to 4 Al and 1 Ru": 8, "Al to 4 Al": 4, "no bond to the slab": 4}, "contacts_of_bonding_length_between_copies": {"Al–Al": 40}}, "known_errors": ["Against 9 binding energies of H, O and small molecules on Ru, Rh and Ir, derived from measurements, the mean absolute error was 0.33 eV (29% of the mean size) in rev-vdW-DF2, 0.49 (43%) in r²SCAN+rVV10, 0.33 (29%) in optB88-vdW and 0.29 (25%) in RPBE. In rev-vdW-DF2, all of them were too strong. RPBE's error is mostly that of NH₃ and two alkanes, which it binds too weakly or not at all. In rev-vdW-DF2, 7 differences between them of over 0.2 eV (0.61 on average) were 25% off, and 100% had the right sign. So rev-vdW-DF2 missed our pass mark (0.2 eV and 25%, with differences under 50% off and 85% right in sign). Trends between faces are barely tested. No measured case had a halogen, a precursor or a large ligand, or was on Mo or a compound.", "In all 26 whole reactions that were checked against tabulated enthalpies (of metal halides, carbonyls and RuO₄), all four methods put the way from the gaseous precursor to the film too far uphill, by a mean 1.6 to 1.9 eV a molecule (47% to 57% of the mean size). Their spread doesn't show this error, and how it's shared among the steps is unknown.", "That check is of clean faces. Among spectators only two values were checked, water's binding among O on Ru and CO's barrier to burning among O on Rh (with 0.44 of a layer, against the measured 0.5), and the mean absolute error was 0.18 eV (20% of the mean size) in rev-vdW-DF2, 0.33 (37%) in r²SCAN+rVV10, 0.18 (21%) in optB88-vdW and 0.27 (30%) in RPBE. These are too few for a pass.", "A lower arrangement may exist. A fragment that is no step's reactant has seldom had such a start.", "Of 161 random states and tops on covered faces, a search twice as long from another seed found one lower by over 0.1 eV for 29 (18%), by 1.12 eV at most, and only a higher one for 25. It found one for 1 of the 2 that had none.", "In 14 random cases with no spin in the narrower cells, VASP's r²SCAN+rVV10 gave the saddles' heights over their two ends within 0.008 eV of this program's on average (1.0% of their mean size), and 0.04 eV at worst."], "search": "The learned potential PET-MAD relaxed 112 starts, and then 64 changes to the lowest. The starts brought the free molecule down onto the layer, and as that could bond its centre to the surface, 48 more were docked. Another learned potential relaxed the lowest again, with more starts. DFT relaxed 5 of the proposed structures.", "reaction": "Al(CH3)3(g) → Al(CH3)3*", "its_energy_eV": {"covered": {"rev-vdW-DF2": -0.59, "r²SCAN+rVV10": -0.63, "optB88-vdW": -0.65, "RPBE": 0.08, "range": "0.73 eV, 150% of their mean size (0.06 eV without RPBE)", "signs": "differ, but only by RPBE's"}, "clean": {"rev-vdW-DF2": -1.49, "r²SCAN+rVV10": -1.71, "optB88-vdW": -1.47, "RPBE": -0.55}}, "rise_from_the_clean_face_eV": {"rev-vdW-DF2": 0.9, "r²SCAN+rVV10": 1.08, "optB88-vdW": 0.82, "RPBE": 0.63, "range": "0.45 eV, 52% of their mean size (0.26 eV without RPBE)", "signs": "agree"}, "in_rev-vdW-DF2": {"bonded": "Al to 2 Al", "bonded_on_the_clean_face": "Al to 4 Al and 1 Ru; C to 1 Al (×2)", "bonds_to_the_slab_Å": {"Al1–Al(l)": [3.04, 3.12]}, "own_bonds_Å": {"Al1–C2": 2.0, "Al1–C6": 1.98, "Al1–C10": 1.99}, "bader_charge_e": -0.14, "bader_charges_e": {"Al1": 2.13, "C2": -0.71, "C6": -0.71, "C10": -0.71}, "work_function_eV": {"the_layer_alone": 4.3, "with_it": 4.52}, "wavenumbers_cm-1": "26 30 54 75 81 91 123 148 151 159 169 187 488 539 552 562 595 626 675 706 718 1149 1154 1175 1380 1386 1387 1395 1395 1406 2889 2892 2912 2956 2958 2981 3002 3004 3004", "structure_Å": "Al1 0.00 0.00 5.56; C2 0.15 1.99 5.50; H3 1.16 2.41 5.60; H4 -0.33 2.46 4.63; H5 -0.43 2.32 6.39; C6 1.25 -1.01 6.71; H7 2.31 -0.73 6.55; H8 1.17 -2.10 6.59; H9 1.02 -0.79 7.77; C10 -1.90 -0.59 5.40; H11 -2.40 -0.20 4.50; H12 -2.06 -1.68 5.44; H13 -2.42 -0.15 6.27; Al(l) 0.30 -1.86 3.17; Al(l) 1.92 0.59 3.17"}, "notes": ["Al(CH3)3* is bound differently on the clean face (Al to 4 Al and 1 Ru; C to 1 Al (×2)), so the two faces' values are of unlike states."], "doubts": ["Some of these results are doubtful; see the notes after them."], "notes_on_the_results": {"doubts": ["In rev-vdW-DF2 2 of 5 starts of Al(CH3)3* didn't stay as they were. The lowest of those became Al(CH3)2* + CH3*, 0.71 eV below the given state, which may be short-lived.", "The layer itself may not last. In rev-vdW-DF2 a structure of it in which a copy rose out of contact with the slab lay 0.46 eV lower, and was set aside."]}, "run_times": ["a search for a fragment's layers with the learned potential PET-MAD (108 atoms): 731 s on 16 vCPUs (AMD EPYC).", "anneals by molecular dynamics, and relaxations with a learned potential, and not DFT (100 atoms): 118 s on one shared H100.", "relaxations with a learned potential, and not DFT, 2 runs (100 to 113 atoms): 1 to 31 s each on one shared H100.", "rev-vdW-DF2 relaxation of a slab in our DFT code, 9 runs (100 to 113 atoms): 37 to 499 s each on 16 vCPUs (AMD EPYC, Intel Xeon).", "rev-vdW-DF2 single point on a slab in our DFT code, with a search for lower electronic states, 5 runs (100 to 113 atoms): 21 to 1,519 s each on 16 vCPUs (AMD EPYC, Intel Xeon).", "a search for a fragment's poses with the learned potential PET-MAD (113 atoms): 1,054 s on 16 vCPUs (AMD EPYC).", "r²SCAN+rVV10 single point on a slab in our DFT code, with a search for lower electronic states, 2 runs (100 to 113 atoms): 217 to 263 s each on 16 vCPUs (Intel Xeon).", "optB88-vdW single point on a slab in our DFT code, with a search for lower electronic states, 2 runs (100 to 113 atoms): 49 to 52 s each on 16 vCPUs (AMD EPYC).", "RPBE single point on a slab in our DFT code, with a search for lower electronic states, 2 runs (100 to 113 atoms): 59 to 155 s each on 16 vCPUs (Intel Xeon).", "rev-vdW-DF2 force constants of an adsorbate by finite differences in our DFT code, 3 runs (113 atoms): 507 to 641 s each on 16 vCPUs (AMD EPYC, Intel Xeon)."]}